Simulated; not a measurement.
{"material": "amorphous SiO₂/largely crystalline HfO₂ with an oxide layer of 50% Ta and 50% Tl", "family": "dipole layers between amorphous silica and largely crystalline hafnia", "design": {"dopant": "Tl", "codopant": "Ta", "share": 50}, "added_cations_1e14_per_cm2": {"Ta": 3.63, "Tl": 3.63}, "method": "Learned potentials made this structure. NEP89 quenched the two films, and PET-MAD relaxed them, and then, with every mass set to 25 u, melted the middle of the stack at 5000 K, held it at 3200 K for 4.5 ps, cooled it to 1400 K in 9 ps and then to 100 K, and relaxed it. r²SCAN at 500 eV (PAW, Γ point, dipole correction) then relaxed it for up to 12 steps, towards 0.12 eV/Å. Atoms tagged 0 stayed where the potentials put them, and those tagged 2 moved as one body. The undoped stacks' and crystalline oxides' values were calculated beforehand in the DFT code, with the same PAW files. A threshold shift is the vacuum step of a blank, which is the same stack with a layer of HfO₂, less this stack's.", "check_against_measurements": "This method missed its check: for six elements, differences between mean shifts were 0.32 V off, where 0.25 was allowed and predicting no change gives 0.44. That supports a large change's direction, and not its size. The other quantities are unchecked. No measured shift was compared for Tl.", "limits": "There is no silicon channel, gate metal or fixed charge, and the layer was put at the interface by hand. The potentials have no explicit long-range electrostatics. PET-MAD's energies favour large dipoles more than r²SCAN's do, so it probably exaggerates differences between layers. The slab's free faces can set its gap. The melt's height is fixed by an assumed volume for each oxide, which the added thickness mostly repeats.", "note": "This is one small glass. Its step scatters from glass to glass by 0.6 to 1.2 V, depending on the layer, so only the mean of many is a prediction. A state's shares are as the DFT code divides it among the atoms, and another division would give other shares.", "zero_of_the_shifts": "The blank only adds HfO₂ to HfO₂, which should shift nothing, yet its vacuum step lies 0.26 ± 0.05 V from that of the stack with no layer, for an unknown cause. So the zero of these shifts is unsure by about that much, and those from the blank were mostly more negative than the measured ones.", "threshold_shift_of_all_cells_V": {"mean": -0.627, "standard_error": 0.073, "cells": 128, "mean_from_the_stack_with_no_layer": -0.362}, "r2SCAN": {"vacuum_step_hafnia_less_silica_eV": -1.59, "slab_gap_eV": 3.548, "highest_filled_state_shares": {"O": 0.66, "Si": 0.01, "Hf": 0.03, "Tl": 0.3, "Ta": 0.0}, "lowest_empty_state_shares": {"O": 0.42, "Si": 0.0, "Hf": 0.56, "Tl": 0.01, "Ta": 0.01}, "threshold_shift_V": -0.002, "largest_force_left_eV_per_angstrom": 0.412, "dopants": {"Ta": {"effective_coordination_number": 4.77, "oxygen_bond_angstrom": 1.925, "share_of_its_oxygens_on_Si": 0.12, "share_of_its_oxygens_on_Hf": 0.62}, "Tl": {"effective_coordination_number": 3.59, "oxygen_bond_angstrom": 2.662, "share_of_its_oxygens_on_Si": 0.36, "share_of_its_oxygens_on_Hf": 0.57}}, "Si_O_Si_bridges": 47, "oxygens_on_one_Si": 3, "O_O_bonds": 0}, "structure_from_the_learned_potentials": {"cell_angstrom": [10.5, 10.5, 29.0], "elements": "O O O Si O Si O Si O O O Si Si O Si O Si O O Si O O O Si Si O O O Si Si O Si O Si O Si O Si O Si O O Si O Si O O O O Si O O O O O O O O O O Si O Si O Si O O O O O Si O O O O O Hf O Hf Hf Hf Hf O O O O Hf O O Hf O O Hf O O Hf O O Hf O O O Hf O O O O Hf O Hf Hf O O O Hf O Hf O Hf O Hf O O Hf O O O O O O O O O O Hf Hf O Hf O Hf O O Hf O Tl Ta O O Ta O Tl Ta Tl Tl O O Ta O O O O O O O", "tags": "00010110010111000001011011011100011010101001101101001010110000110101000111112111221121212222221222112111212122122211121211122221211211212212211211111111111111111111", "positions_angstrom": [[5.747, 2.725, 7.404], [1.735, 3.892, 5.436], [0.318, 4.396, 7.582], [6.256, 3.098, 8.888], [6.294, 5.914, 7.264], [4.812, 3.993, 11.265], [1.608, 3.942, 9.826], [0.259, 4.372, 5.955], [9.318, 0.576, 5.174], [8.38, 5.758, 11.895], [5.131, 6.697, 5.169], [9.79, 9.952, 10.554], [0.526, 4.958, 9.104], [1.575, 2.306, 12.08], [8.843, 1.992, 5.834], [10.344, 5.91, 5.552], [7.461, 5.685, 8.366], [9.013, 8.357, 5.814], [1.593, 8.544, 7.538], [6.68, 9.13, 10.843], [6.5, 4.325, 5.213], [5.655, 8.979, 9.58], [10.33, 0.153, 11.946], [5.953, 2.95, 5.815], [1.484, 8.058, 9.088], [6.563, 7.781, 11.775], [3.918, 0.04, 8.401], [9.733, 4.948, 10.067], [9.58, 4.54, 11.761], [4.241, 8.948, 8.768], [9.634, 3.344, 5.344], [9.035, 6.769, 6.016], [1.346, 0.962, 8.206], [1.783, 3.845, 11.436], [5.14, 2.48, 11.843], [6.416, 5.857, 5.635], [0.37, 8.872, 9.989], [2.049, 9.017, 6.055], [6.741, 1.892, 9.876], [10.226, 0.905, 8.237], [7.046, 6.442, 9.709], [4.352, 7.884, 7.507], [3.193, 3.701, 6.164], [1.168, 6.477, 9.085], [6.968, 6.248, 11.317], [0.735, 9.336, 5.198], [2.982, 8.411, 9.683], [5.801, 5.185, 11.752], [9.304, 1.963, 7.403], [6.498, 1.606, 11.474], [8.743, 6.346, 7.589], [9.842, 10.011, 7.51], [9.163, 4.174, 13.46], [4.4, 3.028, 5.251], [8.295, 9.293, 10.558], [3.531, 5.275, 6.645], [5.022, 3.853, 9.656], [3.31, 4.283, 11.772], [7.236, 1.981, 5.499], [2.794, 10.474, 6.163], [9.833, 9.723, 5.91], [7.792, 6.409, 5.061], [0.001, 1.759, 12.386], [7.576, 2.134, 12.519], [3.943, 6.858, 6.271], [9.674, 0.819, 9.71], [7.516, 4.09, 8.683], [0.723, 4.886, 12.132], [2.828, 7.73, 5.458], [3.059, 2.506, 7.286], [2.815, 0.906, 7.516], [6.225, 10.495, 11.635], [0.207, 4.689, 19.102], [5.585, 0.039, 19.97], [5.502, 2.836, 17.099], [0.377, 7.581, 18.054], [0.426, 5.518, 23.509], [9.215, 5.606, 16.647], [9.31, 4.011, 17.778], [6.285, 3.878, 18.758], [2.177, 8.183, 22.404], [7.425, 5.519, 23.509], [8.915, 2.735, 16.073], [9.205, 0.265, 20.212], [7.426, 6.771, 21.925], [7.464, 7.566, 17.891], [9.175, 8.182, 22.407], [5.578, 2.645, 20.205], [7.424, 4.047, 22.121], [5.672, 2.931, 22.411], [0.424, 9.297, 22.121], [9.174, 4.371, 23.936], [7.427, 0.266, 23.515], [7.423, 1.52, 21.933], [4.735, 6.172, 15.224], [0.425, 0.266, 23.515], [5.68, 9.619, 23.937], [2.175, 4.369, 23.939], [2.086, 3.737, 18.459], [10.327, 7.699, 15.194], [7.428, 9.3, 22.118], [5.713, 7.93, 20.338], [7.352, 6.816, 19.788], [2.147, 1.1, 15.767], [5.67, 1.563, 23.888], [6.137, 5.245, 17.094], [2.173, 6.811, 23.877], [0.621, 6.615, 19.779], [5.675, 6.814, 23.879], [3.924, 5.519, 23.507], [7.399, 0.905, 19.755], [3.922, 4.045, 22.119], [9.173, 9.618, 23.939], [9.177, 1.561, 23.888], [0.651, 0.738, 19.915], [2.368, 10.335, 20.019], [5.784, 7.196, 16.655], [2.172, 1.559, 23.89], [9.352, 7.551, 16.837], [5.672, 4.373, 23.933], [3.952, 1.029, 19.945], [3.342, 1.887, 18.182], [6.599, 3.982, 14.69], [2.173, 2.928, 22.414], [0.425, 6.77, 21.924], [3.925, 6.771, 21.924], [2.178, 9.617, 23.934], [5.517, 5.477, 19.721], [9.178, 6.812, 23.881], [7.986, 5.051, 19.077], [2.192, 7.783, 20.314], [0.425, 1.519, 21.932], [2.565, 5.47, 19.348], [4.33, 7.611, 17.877], [9.173, 2.931, 22.413], [4.01, 6.889, 19.748], [3.922, 1.52, 21.932], [5.678, 8.183, 22.405], [7.206, 0.191, 17.89], [3.927, 0.266, 23.515], [3.93, 9.299, 22.121], [8.0, 2.636, 18.83], [0.112, 1.394, 16.132], [0.425, 4.046, 22.122], [0.838, 5.374, 14.824], [3.935, 1.619, 16.346], [4.196, 2.768, 14.826], [9.737, 2.872, 11.471], [8.037, 2.904, 14.295], [7.123, 1.177, 14.814], [2.208, 8.688, 16.573], [7.263, 10.36, 16.094], [3.466, 0.761, 13.085], [8.973, 8.616, 13.508], [0.368, 0.769, 17.994], [9.174, 10.236, 16.03], [4.929, 4.367, 15.777], [9.23, 7.496, 20.257], [6.894, 8.557, 15.564], [3.326, 4.261, 16.882], [1.956, 2.55, 20.191], [4.968, 0.126, 16.182], [10.183, 1.709, 13.984], [0.649, 3.21, 17.097]]}, "structure_after_r2SCAN": {"cell_angstrom": [10.5, 10.5, 29.0], "elements": "O O O Si O Si O Si O O O Si Si O Si O Si O O Si O O O Si Si O O O Si Si O Si O Si O Si O Si O Si O O Si O Si O O O O Si O O O O O O O O O O Si O Si O Si O O O O O Si O O O O O Hf O Hf Hf Hf Hf O O O O Hf O O Hf O O Hf O O Hf O O Hf O O O Hf O O O O Hf O Hf Hf O O O Hf O Hf O Hf O Hf O O Hf O O O O O O O O O O Hf Hf O Hf O Hf O O Hf O Tl Ta O O Ta O Tl Ta Tl Tl O O Ta O O O O O O O", "tags": "00010110010111000001011011011100011010101001101101001010110000110101000111112111221121212222221222112111212122122211121211122221211211212212211211111111111111111111", "positions_angstrom": [[5.747, 2.725, 7.404], [1.735, 3.892, 5.436], [0.318, 4.396, 7.582], [6.259, 3.096, 8.883], [6.294, 5.914, 7.264], [4.839, 4.008, 11.258], [1.641, 3.971, 9.812], [0.259, 4.372, 5.955], [9.318, 0.576, 5.174], [8.424, 5.76, 11.899], [5.131, 6.697, 5.169], [9.791, 9.947, 10.566], [0.528, 4.958, 9.103], [1.659, 2.308, 12.02], [8.843, 1.992, 5.834], [10.344, 5.91, 5.552], [7.461, 5.685, 8.366], [9.013, 8.357, 5.814], [1.593, 8.544, 7.538], [6.67, 9.123, 10.848], [6.5, 4.325, 5.213], [5.655, 8.95, 9.58], [10.4, 0.148, 11.925], [5.953, 2.95, 5.815], [1.479, 8.056, 9.084], [6.593, 7.781, 11.792], [3.918, 0.04, 8.401], [9.742, 4.916, 10.072], [9.595, 4.489, 11.77], [4.24, 8.945, 8.767], [9.634, 3.344, 5.344], [9.035, 6.769, 6.016], [1.346, 0.962, 8.206], [1.822, 3.862, 11.42], [5.166, 2.5, 11.838], [6.416, 5.857, 5.635], [0.358, 8.862, 9.978], [2.049, 9.017, 6.055], [6.723, 1.87, 9.848], [10.226, 0.905, 8.237], [7.08, 6.449, 9.714], [4.352, 7.884, 7.507], [3.193, 3.701, 6.164], [1.153, 6.48, 9.079], [7.007, 6.254, 11.323], [0.735, 9.336, 5.198], [2.977, 8.404, 9.678], [5.848, 5.181, 11.744], [9.304, 1.963, 7.403], [6.483, 1.58, 11.444], [8.743, 6.346, 7.589], [9.842, 10.011, 7.51], [9.107, 4.079, 13.418], [4.4, 3.028, 5.251], [8.277, 9.333, 10.578], [3.531, 5.275, 6.645], [5.033, 3.862, 9.649], [3.341, 4.332, 11.755], [7.236, 1.981, 5.499], [2.794, 10.474, 6.163], [9.833, 9.723, 5.91], [7.792, 6.409, 5.061], [0.1, 1.748, 12.33], [7.616, 2.032, 12.459], [3.943, 6.858, 6.271], [9.673, 0.803, 9.705], [7.516, 4.09, 8.683], [0.733, 4.852, 12.146], [2.828, 7.73, 5.458], [3.059, 2.506, 7.286], [2.815, 0.906, 7.516], [6.154, 10.481, 11.612], [0.157, 4.231, 19.108], [5.476, -0.364, 19.736], [5.541, 2.535, 17.024], [0.238, 7.18, 18.071], [0.36, 5.004, 23.486], [9.083, 5.224, 16.617], [9.285, 3.611, 17.752], [6.223, 3.509, 18.732], [2.112, 7.668, 22.381], [7.359, 5.005, 23.486], [8.884, 2.483, 16.021], [9.151, -0.083, 20.037], [7.361, 6.257, 21.902], [7.392, 7.23, 17.942], [9.11, 7.668, 22.384], [5.553, 2.195, 20.167], [7.358, 3.533, 22.098], [5.607, 2.417, 22.388], [0.359, 8.783, 22.098], [9.108, 3.857, 23.913], [7.361, -0.248, 23.492], [7.358, 1.006, 21.91], [4.78, 5.942, 15.178], [0.36, -0.249, 23.492], [5.614, 9.105, 23.913], [2.11, 3.855, 23.916], [1.988, 3.311, 18.325], [10.35, 7.446, 15.264], [7.362, 8.786, 22.095], [5.635, 7.493, 20.33], [7.291, 6.401, 19.782], [2.194, 0.82, 15.822], [5.605, 1.049, 23.864], [6.044, 5.0, 17.111], [2.108, 6.297, 23.854], [0.56, 6.175, 19.743], [5.61, 6.3, 23.856], [3.858, 5.004, 23.484], [7.295, 0.536, 19.662], [3.856, 3.531, 22.096], [9.108, 9.103, 23.916], [9.111, 1.047, 23.864], [0.566, 0.523, 19.86], [2.208, 9.988, 19.632], [5.788, 6.959, 16.654], [2.107, 1.045, 23.867], [9.23, 7.117, 16.796], [5.607, 3.859, 23.91], [3.857, 0.642, 19.862], [3.388, 1.615, 18.136], [6.582, 3.745, 14.668], [2.108, 2.414, 22.391], [0.359, 6.256, 21.901], [3.86, 6.257, 21.9], [2.112, 9.102, 23.911], [5.449, 5.04, 19.746], [9.112, 6.298, 23.858], [7.924, 4.673, 19.0], [2.135, 7.343, 20.285], [0.359, 1.004, 21.909], [2.494, 5.047, 19.231], [4.307, 7.241, 17.871], [9.108, 2.416, 22.39], [3.944, 6.439, 19.712], [3.857, 1.006, 21.909], [5.612, 7.668, 22.382], [7.261, -0.107, 17.759], [3.862, -0.248, 23.491], [3.864, 8.784, 22.097], [7.914, 2.282, 18.808], [0.239, 1.359, 15.987], [0.36, 3.531, 22.099], [1.136, 5.261, 14.832], [4.053, 1.31, 16.295], [4.219, 2.481, 14.788], [9.79, 2.834, 11.44], [8.05, 2.743, 14.253], [7.262, 0.908, 14.713], [2.121, 8.454, 16.828], [7.538, 10.099, 15.993], [3.518, 0.624, 12.993], [9.47, 8.137, 13.304], [0.275, 1.445, 18.132], [9.434, 10.195, 16.025], [4.908, 4.135, 15.753], [9.162, 7.052, 20.272], [7.252, 8.23, 15.616], [3.344, 3.965, 16.84], [1.996, 2.156, 20.229], [5.026, -0.201, 16.053], [10.339, 1.716, 13.939], [0.717, 3.308, 16.705]]}, "run_times": ["melt and quench of 2 cells with the learned potential PET-MAD, 64 runs (164 atoms): 2,117 to 5,622 s each on 4 vCPUs (AMD EPYC, Intel Xeon).", "r²SCAN relaxation, 128 runs (164 atoms): 115 to 777 s each on 16 vCPUs (AMD EPYC, Intel Xeon).", "HSE06 single point, 4 runs (164 atoms): 643 to 810 s each on 16 vCPUs (AMD EPYC)."]}